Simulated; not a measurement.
{"title": "Diffusion of Ag through β-W, as an interstitial", "series": ["Ag in elemental metals, between the sites", "Guests in β-W, between the sites"], "method": "Plane-wave PAW DFT in our DFT code, in a neutral periodic cell of the ideal crystal, of fixed size, at 0 K, with no zero-point energy or spin–orbit coupling. The learned potential PET-OMat-S 1.0 proposed starting structures, and gives none of the values. r²SCAN relaxed them with quicker settings: a 2×2×2 k-mesh, a smearing of 0.2 eV, coarser grids, larger cores for a host's late metals, and plane waves that fade out around 390 eV. r²SCAN's energies are single points at those structures, on a 5×5×5 mesh (interpolated from a coarser one) with that cutoff at 450 eV and a search for lower electronic and magnetic states, and are extrapolated from a smearing of 0.1 eV to none. PBEsol, RPBE and optB86b-vdW gave single points on the coarse mesh, with spin only where r²SCAN has moments and with those structures stretched to each one's own lattice, and take r²SCAN's correction for the mesh.", "search": "The potential found 7 forms and tried 30 paths between them. r²SCAN then made 14 relaxations, screened the saddles that could matter by single points, and made 2 climbing-image elastic bands, from bent starts. No saddle's vibrations were calculated. The search lets the guest push out a host atom that stays near, but adds no other defect to the ideal crystal. This is diffusion through the perfect lattice, while in a real film grain boundaries are often much faster.", "definitions": "The migration barrier is the highest saddle of the lowest path found on which the guest can travel without end, over the defect's lowest form. The highest saddle over the guest's own element is the solution energy plus the barrier. The guest comes from face-centred cubic Ag. A relaxation volume is by how much the defect would swell a free crystal, and directions are on the conventional cell's three axes.", "known_errors": "Against measurements, the main method's activation energies, by the lower of both routes, were 24% off on average (0.28 eV, and at worst 56% too low, for Ni in Zr) for 5 fast diffusers in Ti and Zr. Differences between guests in one host were off by 0.26 eV, which is 26% of their mean size, and 6 of the 6 over 0.3 eV had the right sign. That misses our mark for the values. The barrier wasn't checked apart from the other terms. In tests, a final mesh 1.6 times as dense moved 9 barriers by 0.01 eV on average (0.4% of their size, and 0.03 eV at most), and 21 vacancies' formation energies by 0.03 eV on average (1.4% of their size, and 0.13 eV at most). Cells of twice the size moved 14 barriers by 0.09 eV on average (3.0% of their size, and 0.39 eV at most), and 12 vacancies' formation energies by 0.07 eV on average (2.3% of their size, and 0.29 eV at most). VASP in our DFT code's place moved 7 barriers by 0.01 eV on average (0.3% of their size, and 0.02 eV at most), and 4 vacancies' formation energies by 0.01 eV on average (0.3% of their size, and 0.02 eV at most). The search can miss a lower path or form. Of 53 routes that a test searched again, twice as hard and with other potentials, 4 ended with a saddle or a resting form over 0.1 eV lower, and 2 with one that much higher, by up to 23% of the barrier. ", "host": {"name": "β-W", "structure": "A15 (the β phase)", "space_group": "Pm-3n (223)", "r²SCAN lattice constants, Å": [5.054, 5.054, 5.054], "r²SCAN bulk modulus, GPa": 314, "supercell": "128 sites, at least 14.29 Å from their images"}, "values": {"migration barrier, eV": {"r²SCAN": 0.41, "PBEsol": 0.42, "RPBE": 0.44, "optB86b-vdW": 0.43}, "solution energy, eV": {"r²SCAN": 9.76, "PBEsol": 9.29, "RPBE": 9.23, "optB86b-vdW": 9.16}, "highest saddle over the guest's own element, eV": {"r²SCAN": 10.17, "PBEsol": 9.71, "RPBE": 9.67, "optB86b-vdW": 9.59}, "highest saddle over the guest on a host's site, eV": {"r²SCAN": 7.86, "PBEsol": 7.75, "RPBE": 7.44, "optB86b-vdW": 7.54}, "directions": "That barrier is for travel in all three dimensions.", "agreement": "r²SCAN, PBEsol, RPBE and optB86b-vdW put the migration barrier from 0.41 to 0.44 eV, a spread of 7% of r²SCAN's value."}, "rates": {"about": "Each is log₁₀ of a rate in s⁻¹, as ν exp(−E/kT) with that functional's energy. ν is 1.8 THz, the frequency in a sine-shaped well of the limiting hop's r²SCAN height, length and mass. That leaves out the entropy and the number of equivalent hops, which can add two or more decades, and an error of 0.1 eV is 0.75 decades at 400 °C.", "one interstitial's passages over the highest saddle": {"100 °C": {"r²SCAN": 6.8, "PBEsol": 6.6, "RPBE": 6.4, "optB86b-vdW": 6.5}, "400 °C": {"r²SCAN": 9.2, "PBEsol": 9.1, "RPBE": 9.0, "optB86b-vdW": 9.1}, "800 °C": {"r²SCAN": 10.3, "PBEsol": 10.3, "RPBE": 10.2, "optB86b-vdW": 10.2}}}, "the lowest form, in r²SCAN": {"form": "The guest lies off the sites, 1.78 Å from the nearest.", "guest's nearest atoms' distances, Å": {"W": [2.36, 2.36, 2.36, 2.45, 2.46]}, "guest's Bader charge, e": -0.89, "guest's Bader volume, Å³": 15.1, "guest's moment, μB": 0.0, "relaxation volume, Å³": 23.4, "atoms around the guest (x y z from it, Å)": "W 1.64 -0.01 1.69; W -0.03 1.68 -1.66; W -1.69 -1.65 0.01; W 1.40 -1.43 -1.42; W -1.44 1.41 1.42; W 2.51 1.26 -1.28; W 1.23 2.53 1.30; W 1.27 -2.54 1.26; W -1.28 -1.29 -2.52; W -2.56 1.29 -1.24; W -1.31 -1.26 2.54"}, "the highest saddle, in r²SCAN": {"on a hop in which": "the guest moves 2.48 Å", "guest's nearest atoms' distances, Å": {"W": [2.25, 2.35, 2.47, 2.47, 2.75, 2.88, 2.88, 2.91]}, "guest's Bader charge, e": -0.87, "guest's Bader volume, Å³": 14.8, "guest's moment, μB": 0.0, "relaxation volume, Å³": 23.4, "atoms around the guest (x y z from it, Å)": "W 0.00 -0.14 -2.25; W 0.00 -1.64 1.68; W -1.35 1.33 1.58; W 1.35 1.33 1.58; W 0.00 2.43 -1.29; W 2.52 -1.39 0.05; W -2.52 -1.39 0.05; W 0.00 -2.62 -1.26; W 2.48 1.14 -1.23; W -2.48 1.14 -1.23"}, "path": {"about": "Energies here are r²SCAN's with the quicker settings, over form A, which is the lowest with the final ones. These hops can be repeated without end, and each round advances the guest by 2.53 Å along [1 0 0] on average.", "forms": {"A": {"energy, eV": 0.0, "form": "The guest lies off the sites, 1.78 Å from the nearest."}}, "hops": [{"from": "A", "to": "A", "in which": "the guest moves 2.48 Å", "top, eV": 0.42}]}, "run_times": ["r²SCAN relaxation of the perfect supercell, in our DFT code (128 atoms): 149 s on 16 vCPUs (AMD EPYC).", "r²SCAN single points at the full cutoff, on the fine mesh with a search for lower electronic states, and on the coarse mesh, in our DFT code, 3 runs (128 to 129 atoms): 1,072 to 3,564 s each on 16 vCPUs (AMD EPYC, Intel Xeon).", "single points in PBEsol, RPBE, optB86b-vdW, in our DFT code, 2 runs (128 to 129 atoms): 197 to 772 s each on 8 vCPUs (AMD EPYC, AMD EPYC 9755).", "relaxations of a reference crystal or molecule in each functional, in our DFT code, 6 runs (1 to 8 atoms): 5 to 18 s each on 8 vCPUs (AMD EPYC, Intel Xeon).", "a search for forms and paths with the learned potential PET-OMat-S 1.0, which only proposes structures (129 atoms): 416 s on 8 vCPUs (Intel Xeon).", "a stretch of the search for the lowest path, which is many r²SCAN relaxations and elastic bands, in our DFT code, 4 runs (129 atoms): 195 to 6,044 s each on 16 vCPUs (Intel Xeon)."]}